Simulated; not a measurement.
{"formula": "MgCdSi2P4", "space_group": "I-4", "property": "doping limits", "method": {"name": "r²SCAN supercells of the charged native defects, at one k-point, corrected for their size, and set against HSE06's band edges", "program": "VASP 6.6.1, with our DFT code for the band edges and the permittivity, and pydefect 0.10.1 for the correction", "known_error": "Where two crystals' limits differed by 0.75 eV or more, the one with the lower value had reached the higher measured carrier density in 26 of 26 p-type pairs, mostly against three oxides, and 36 of 47 n-type ones, and in wide gaps the limits can be too hopeful by 0.7 eV or more."}, "notes": ["The limits are from vacancies of Mg, Cd, Si and P; interstitial Mg, Cd, Si and P; the antisites P on Mg, P on Cd, P on Si, Mg on P, Cd on P, Si on Mg, Si on Cd, Mg on Si, Cd on Si and Si on P. Net charges are in brackets, with any spin. With its electrons paired, each is taken at its usual charges, or, if it has none, at growing charges of both signs, up to one that is too great for it, and beyond 4 only as far as its ions' full charges lead. Unpaired electrons are tried where one of those states has a level for them. A listed state needn't be the defect's stable one anywhere in the gap, and at a high charge may include carriers that the host traps beside it. The supercell has 48 atoms, and its images lie 10.4 Å apart. There, at one mean-value k-point, away from Γ, VASP relaxed 96 defect structures with PBEsol, and then, with r²SCAN, each defect's best at each charge that it held. A relaxation stops, often at its first step in the second functional, once it is predicted to gain under 4 meV more in the first or 8 meV in the second, and that gain is counted. One that runs out of steps may have up to 50 meV left. The size correction (after Kumagai and Oba) uses a static permittivity of 10.9 to 11.1 by axis.", "A limit is the Fermi level at which the first of these native defects costs nothing, and says nothing of whether a dopant dissolves or is shallow.", "The remaining notes are on the crystal's structure and ground state.", "The gap in r²SCAN is typically 20 to 30% too narrow, by our tests."], "structure": {"cell": {"a": 5.702, "c": 10.355}, "sites": [["Mg", "2a", 0, 0, 0], ["Cd", "2c", 0, 0.5, 0.25], ["Si", "2b", 0, 0, 0.5], ["Si", "2d", 0, 0.5, 0.75], ["P", "8g", 0.2056, 0.253, 0.6231]], "relaxed_in": "r²SCAN", "starting_structure": "a calculated one from the Open Quantum Materials Database"}, "values": {"host_band_gap_eV": 2.11, "p_type_limit_above_valence_band_eV": 0.23, "n_type_limit_below_conduction_band_eV": -0.2, "growth_for_these_limits": "the best for each doping"}, "ground_state": {"method": "r²SCAN", "program": "our DFT code", "energy_above_hull_meV_per_atom": 0, "magnetic_order": "none"}, "notes_on_the_results": {"notes": ["Aligned by the mean electrostatic potential, HSE06's valence-band top lies 0.30 eV below r²SCAN's, and its conduction-band bottom 0.08 eV above r²SCAN's, whose gap is 1.73 eV with the supercell's settings. The chemical potentials are bounded by the crystal's competing phases, calculated in our DFT code with r²SCAN at 0 K. Any lower form of its own formula is ignored.", "p-type limit: 0.23 eV, counted from the valence-band top into the gap. With the Fermi level there, P on Si (+) and Si on Mg (2+) cost nothing. By HSE06's edges that is too near the edge to tell whether p-type doping is hindered. This is in the growth that favours p-type doping most, with chemical potentials, counted from the elements at 0 K, of −1.24 eV for Mg, −0.28 eV for Cd, −0.49 eV for Si and −0.20 eV for P, in equilibrium with solid CdSiP₂ from the Materials Project and solid Mg₃P₂ from the Materials Project.", "In that growth, with the Fermi level at the valence-band top, the formation energies, in the order in which the donors would pin it, are −0.23 eV for P on Si (+), −0.45 eV for Si on Mg (2+), −0.35 eV for Si on Cd (2+), 0.00 eV for interstitial Mg (2+), 0.70 eV for P on Mg (3+), 0.85 eV for P on Cd (3+), 0.64 eV for interstitial Cd (2+), 1.57 eV for interstitial Si (4+), 0.84 eV for P on Mg (2+, spin 1/2), 1.31 eV for the P vacancy (3+), 1.36 eV for Cd on P (3+), 0.92 eV for P on Cd (2+, spin 1/2), 1.47 eV for interstitial P (3+), 1.64 eV for interstitial Si (3+, spin 1/2), 1.94 eV for Mg on P (3+), 2.79 eV for Mg on P (4+, spin 1/2), 1.41 eV for Cd on P (2+, spin 1/2), 1.53 eV for interstitial P (2+, spin 1/2), 3.91 eV for Mg on P (5+), 0.80 eV for Si on Mg (+, spin 1/2), 1.60 eV for the P vacancy (2+, spin 1/2), 0.83 eV for Si on Cd (+, spin 1/2), 2.17 eV for Mg on P (2+, spin 1/2), 1.34 eV for P on Mg (+), 1.35 eV for P on Cd (+), 1.79 eV for interstitial P (+), 1.80 eV for Cd on P (+), 1.90 eV for interstitial Mg (+, spin 1/2), 1.95 eV for the P vacancy (+), 2.11 eV for interstitial Cd (+, spin 1/2) and 2.78 eV for Mg on P (+). Where a defect costs more at a greater charge, by these energies it never takes that charge with the Fermi level in the gap. P on Si (+) has 4 P at 2.21 Å, where Si had 4 P at 2.25 Å.", "n-type limit: −0.20 eV, counted from the conduction-band bottom into the gap, and so inside the band. Only with the Fermi level there would the Cd vacancy (2−), Mg on Si (2−) and the Mg vacancy (2−) cost nothing. By HSE06's edges that is too near the edge to tell whether n-type doping is hindered. This is in the growth that favours n-type doping most, with chemical potentials, counted from the elements at 0 K, of −1.25 eV for Mg, −0.29 eV for Cd, 0.00 eV for Si and −0.43 eV for P, in equilibrium with elemental Si and solid CdSiP₂ from the Materials Project.", "In that growth, with the Fermi level at the conduction-band bottom, the formation energies, in the order in which the acceptors would pin it, are 0.41 eV for the Cd vacancy (2−), 0.41 eV for Mg on Si (2−), 0.41 eV for the Mg vacancy (2−), 0.53 eV for Cd on Si (2−), 0.67 eV for Si on P (−), 2.78 eV for the Si vacancy (4−), 2.68 eV for the Si vacancy (3−, spin 1/2), 3.01 eV for the P vacancy (3−), 2.34 eV for the P vacancy (2−, spin 1/2), 1.45 eV for Cd on Si (−, spin 1/2), 4.36 eV for Cd on P (3−), 1.50 eV for Mg on Si (−, spin 1/2), 3.36 eV for Cd on P (2−, spin 1/2), 5.21 eV for interstitial P (3−), 1.82 eV for the Cd vacancy (−, spin 1/2), 5.46 eV for Mg on P (3−), 1.83 eV for the Mg vacancy (−, spin 1/2), 2.07 eV for the P vacancy (−), 4.57 eV for Mg on P (2−, spin 1/2), 2.52 eV for interstitial P (−), 2.78 eV for Cd on P (−) and 3.97 eV for Mg on P (−). Where a defect costs more at a greater charge, by these energies it never takes that charge with the Fermi level in the gap. Around the Cd vacancy (2−), its 4 nearest P (at first 2.57 Å away) move about 0.15 Å inwards.", "Cd on P (5+) and Cd on P (4+) are left out, since each doesn't hold that charge here, and takes electrons from the valence band or from distant atoms. Interstitial P (2−) is left out, since it doesn't hold that charge here, and gives electrons to the conduction band or to distant atoms. Whether a defect holds a charge was tested only in PBEsol or r²SCAN, so a state that is left out might be held with the Fermi level between r²SCAN's band edge and HSE06's. Both limits lie beyond r²SCAN's own band edges, so such a state could pin the Fermi level sooner. A hole or an electron in a wide orbital that is made of a band's own states is taken to move with that band's edge from r²SCAN to HSE06. The formation energies above include that change, which is 0.08 eV for interstitial Mg (+, spin 1/2), 0.61 eV for Mg on P (5+), 0.30 eV for Mg on P (4+, spin 1/2), 0.30 eV for the Mg vacancy (−, spin 1/2), 0.30 eV for the Cd vacancy (−, spin 1/2), 0.16 eV for Mg on P (3−), 0.08 eV for Mg on P (2−, spin 1/2), 0.16 eV for Cd on P (3−) and 0.08 eV for Cd on P (2−, spin 1/2)."]}, "run_times": {"this_property": ["Our DFT code, r²SCAN single point (8 atoms, 4×4×4 k-mesh): 4 s on 4 vCPUs (AMD EPYC 9R05).", "Our DFT code, HSE06 single point with band energies (8 atoms, 4×4×4 k-mesh, bands at 2 k-points): 31 s on 16 vCPUs (AMD EPYC).", "Our DFT code, r²SCAN single point with band energies (8 atoms, 5×5×5 k-mesh, bands at 4 k-points): 8 s on 4 vCPUs (Intel Xeon 6975P-C).", "Our DFT code, r²SCAN DFPT Γ-point phonons, permittivity and Born charges with their ground state (8 atoms, 5×5×5 k-mesh, further k-points of its own for the field's response): 2.2 min on 4 vCPUs (Intel Xeon Platinum 8488C).", "pydefect, finite-size charge corrections, 149 runs: 2 to 3 s each on 4 vCPUs, summing to 5.2 min.", "Its runs, timed or not, include those on the perfect crystal, and any on an element, but not those behind its hull of competing phases."]}}